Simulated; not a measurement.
{"formula": "CsRbSe3", "space_group": "Cmc2_1", "property": "relaxed structure and formation energy", "method": {"name": "r²SCAN+rVV10", "program": "dft"}, "notes": ["A learned potential took the relaxation's first steps, and DFT finished it. No distortion of lower symmetry was looked for, except any that an order of spins or orbitals brings, so the crystal may be unstable against one.", "The hull is built from a list of measured and predicted phases of these elements, in the same method. Most of those were relaxed by a learned potential and then loosely by DFT, which in a few left the potential's cell as it was.", "A label such as Se1 counts that element's sites, in the structure's order.", "The formation energy is relative to bcc Cs, bcc Rb and trigonal Se."], "caution": "Some of these results are doubtful; see the notes after them.", "structure": {"cell": {"a": 8.02, "b": 10.935, "c": 7.973}, "sites": [["Cs", "4a", 0, 0.0692, 0], ["Rb", "4a", 0, 0.4014, 0.2182], ["Se", "4a", 0, 0.2882, 0.6657], ["Se", "8b", 0.2313, 0.3331, 0.8427]], "relaxed_in": "r²SCAN+rVV10", "before_relaxation": {"source": "a calculated one, made by putting other elements into a structure from the Materials Project or the Crystallography Open Database and relaxing it with the learned potential PET-OMat", "space_group": "Cmc2_1", "cell": {"a": 8.086, "b": 11.338, "c": 8.318}, "sites": [["Cs", "4a", 0, 0.077, 0], ["Rb", "4a", 0, 0.4013, 0.2198], ["Se", "4a", 0, 0.293, 0.6768], ["Se", "8b", 0.2352, 0.3354, 0.8449]]}}, "values": {"formation_energy_eV_per_atom": -0.994, "energy_above_hull_meV_per_atom": 0, "cohesive_energy_eV_per_atom": 2.94, "band_gap_eV": 1.06, "gap_is_direct": false, "least_direct_gap_eV": 1.17, "density_g_per_cm3": 4.33, "volume_Å3_per_atom": 34.96, "magnetic_order": "none", "dimensions_of_bonding": 3, "is_polar": true, "nearest_neighbours_Å": {"Se–Se": 2.38, "Rb–Se": 3.42, "Cs–Se": 3.58}, "neighbours": {"Cs": "8 Se (7 at 3.58 to 3.65 and 1 at 4.12 Å) and 1 Rb at 4.03 Å [2 more Se at 4.50 Å]", "Rb": "8 Se at 3.42 to 3.78 Å", "Se1": "2 Se at 2.38 Å (102° apart), 2 Rb at 3.42 and 3.78 Å and 2 Cs at 3.58 and 4.12 Å", "Se2": "1 Se at 2.38 Å, 3 Rb (1 at 3.49, 1 at 3.59 and 1 at 3.60 Å) and 3 Cs (1 at 3.59, 1 at 3.64 and 1 at 3.65 Å)"}, "lowest_mixture_of_other_formulas": [{"formula": "Cs2Se3", "space_group": "Cmc2_1", "share_of_atoms": 0.5, "formation_energy_eV_per_atom": -1.013, "structure_is_from": "the Materials Project"}, {"formula": "Rb2Se3", "space_group": "Cmc2_1", "share_of_atoms": 0.5, "formation_energy_eV_per_atom": -0.967, "structure_is_from": "the Materials Project"}], "energy_above_that_mixture_meV_per_atom": -4}, "notes_on_the_results": {"notes": ["Learned potentials relaxed some other structures of this formula and put them higher, and DFT didn't calculate them, so one may still be lower. The nearest is in space group Cm, and is estimated to lie about 40 meV per atom higher.", "The relaxed crystal is itself among the listed phases, one from our own calculations.", "No moments survive from a start with parallel spins.", "The band gap is indirect, from a point near k = (0.61, 0, 0) to the zone-boundary point k = (0, 1, 0). The least direct gap lies at the zone-boundary point k = (0, 1, 0). Here k is in the reciprocal axes of the conventional cell.", "At its size, the gap in r²SCAN+rVV10 is typically 20 to 40% too narrow, by our tests, and can be under half the real one."], "on_the_method": {"known_error": "On compounds with a large volume per atom in our tests, it missed measured formation enthalpies by 0.06 eV per atom and volumes by 1.7% on average. Its competing phases and elements may have used any of our builds. Put on one zero, their energies agreed within 0.13 meV per atom in nine of ten, but about one magnetic run in fifty ended in another state."}}, "run_times": {"relaxation_and_ground_state": ["r²SCAN+rVV10 single point, 2 runs (10 atoms): 32 s (36 k-points, spin-polarised) and 49 s (128 k-points) on 4 vCPUs (Intel Xeon).", "r²SCAN+rVV10 relaxation (10 atoms, 36 k-points, 8 steps): 44 s on 4 vCPUs (Intel Xeon).", "r²SCAN+rVV10 single point with band energies (10 atoms, 32 k-points, bands at 54 k-points): 20 s on 16 vCPUs (Intel Xeon).", "r²SCAN+rVV10 single point with band energies, 2 runs (10 atoms, 32 k-points): 19 s (bands at 7 k-points) and 20 s (bands at 11 k-points) on 4 vCPUs (Intel Xeon).", "Together these used 16 vCPU-minutes."]}}